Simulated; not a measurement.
{"formula": "AcAsO4", "space_group": "P2_1/c", "property": "relaxed structure and formation energy", "method": {"name": "r²SCAN", "program": "dft", "known_error": "On oxides and halides in our tests, it missed measured formation enthalpies by 0.07 eV per atom and volumes by 1% on average."}, "notes": ["A learned potential took the relaxation's first steps, and DFT finished it. No distortion of lower symmetry was looked for, except any that an order of spins or orbitals brings, so the crystal may be unstable against one.", "The values with spin–orbit coupling rest on a further run, with no atom moved. All the others leave it out.", "The hull is built from a list of measured and predicted phases of these elements, in the same method. Most of those were relaxed by a learned potential and then loosely by DFT, which in a few left the potential's cell as it was.", "A label such as O1 counts that element's sites, in the structure's order.", "The formation energy is relative to fcc Ac, black As (not its usual form) and O₂ molecules.", "Actinium has no stable isotope, so this crystal is radioactive.", "The gap in r²SCAN is typically 20 to 30% too narrow, by our tests."], "values": {"formation_energy_eV_per_atom": -2.647, "energy_above_hull_meV_per_atom": 0, "cohesive_energy_eV_per_atom": 5.61, "band_gap_eV": 4.92, "gap_is_direct": false, "least_direct_gap_eV": 5.05, "density_g_per_cm3": 6.8, "volume_Å3_per_atom": 14.9, "magnetic_order": "none", "formation_energy_with_spin_orbit_eV_per_atom": -2.643, "band_gap_with_spin_orbit_eV": 4.91, "least_direct_gap_with_spin_orbit_eV": 5.03, "dimensions_of_bonding": 3, "is_polar": false, "nearest_neighbours_Å": {"As–O": 1.68, "Ac–O": 2.57}, "neighbours": {"Ac": "9 O at 2.57 to 2.95 Å [1 more O at 3.36 Å]", "As": "4 O (1 at 1.68, 2 at 1.69 and 1 at 1.70 Å) [AsO₄ tetrahedron, angles 102 to 115°]", "O1": "1 As at 1.70 Å and 3 Ac (1 at 2.68, 1 at 2.75 and 1 at 2.95 Å)", "O2": "1 As at 1.69 Å and 2 Ac at 2.57 and 2.66 Å", "O3": "1 As at 1.69 Å and 2 Ac at 2.59 and 2.73 Å", "O4": "1 As at 1.68 Å and 2 Ac at 2.57 and 2.66 Å"}, "lowest_mixture_of_other_formulas": [{"formula": "AcAsO3", "space_group": "P2_1/m", "share_of_atoms": 0.833, "formation_energy_eV_per_atom": -2.711, "structure_is_by_analogy": true}, {"formula": "O2", "space_group": "C2/m", "share_of_atoms": 0.167, "formation_energy_eV_per_atom": -0.028, "structure_is_from": "the Materials Project"}], "energy_above_that_mixture_meV_per_atom": -384}, "structure": {"cell": {"a": 6.916, "b": 7.416, "c": 8.684, "beta": 126.6}, "sites": [["Ac", "4e", 0.1808, 0.1577, 0.2821], ["As", "4e", 0.3073, 0.6646, 0.1942], ["O", "4e", 0.106, 0.6633, 0.6127], ["O", "4e", 0.1858, -0.0017, 0.7476], ["O", "4e", 0.333, 0.612, 0.0173], ["O", "4e", 0.407, 0.2171, 0.1245]], "relaxed_in": "r²SCAN", "before_relaxation": {"source": "a guess, made by putting other elements into another crystal's structure, and relaxing or resizing it with learned potentials", "space_group": "P2_1/c", "cell": {"a": 6.902, "b": 7.351, "c": 8.613, "beta": 126.29}, "sites": [["Ac", "4e", 0.1799, 0.1537, 0.2824], ["As", "4e", 0.3075, 0.6631, 0.1942], ["O", "4e", 0.1028, 0.6644, 0.6124], ["O", "4e", 0.1848, 0.0033, 0.7464], ["O", "4e", 0.335, 0.6132, 0.0158], ["O", "4e", 0.4072, 0.2169, 0.1238]]}}, "notes_on_the_results": {"notes": ["Through its 9 O, Ac shares edges with 6 Ac and 2 As, and corners with 5 As. Through its 4 O, As shares edges with 2 Ac, and corners with 5 Ac.", "Learned potentials relaxed some other structures of this formula and put them higher, and DFT didn't calculate them, so one may still be lower. The nearest are in space groups I4_1/a and I4_1/amd, and are estimated to lie about 35 and 55 meV per atom higher.", "The relaxed crystal is itself among the listed phases, one built by analogy with a form of LaAsO₄.", "No moments survive from a start with parallel spins.", "The band gap is indirect, from the zone-boundary point k = (0.5, 0, 0) to Γ. The least direct gap lies at Γ. Here k is in the reciprocal axes of the conventional cell."]}, "run_times": {"relaxation_and_ground_state": ["The learned potential PET-MAD, first guess at the structure, which DFT may not use (24 atoms): 18 s on 4 vCPUs (AMD EPYC).", "r²SCAN single point, 2 runs (24 atoms): 24 s (3×3×3 k-mesh) and 96 s (30 k-points, spin-polarised) on 4 vCPUs (Intel Xeon).", "r²SCAN single point (24 atoms, 120 k-points): 37 s on 16 vCPUs (Intel Xeon).", "r²SCAN relaxation (24 atoms, 30 k-points, 7 steps): 95 s on 16 vCPUs (Intel Xeon).", "r²SCAN single point with band energies (24 atoms, 30 k-points, bands at 87 k-points): 46 s on 16 vCPUs (Intel Xeon).", "r²SCAN single point with band energies (24 atoms, 30 k-points, bands at 10 k-points): 37 s on 4 vCPUs (Intel Xeon).", "r²SCAN+SOC single point with band energies (24 atoms, 3×3×3 k-mesh, bands at 14 k-points): 3.0 min on 16 vCPUs (Intel Xeon).", "Together these used 1.8 vCPU-hours."]}}